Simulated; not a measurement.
{"formula": "Cd2SnSiAs4", "space_group": "I-42m", "property": "Seebeck coefficient against doping and temperature", "of": {"carriers": "holes"}, "method": {"name": "Boltzmann equation at a constant relaxation time, on HSE06's bands with spin–orbit coupling", "program": "The DFT code and BoltzTraP2 26.3.1", "known_error": "In our tests on five undoped semimetals at 300 K, it had the wrong sign in two, and missed the measured coefficients by 8 to 79 μV/K, while it gave another, Fe₂VAl, a false gap of about 1 eV. In later tests with the DFT code on ScAs and WSi₂, whose bands overlap by over 1 eV, it had the right signs, and missed their small coefficients by up to 7 μV/K. In our tests on 16 doped crystals with gaps under 1 eV in r²SCAN, it missed 66 measured coefficients by 20 μV/K in the median, and nine in ten by under 70. Our tests had bands that were fitted to HSE06's levels at fewer k-points."}, "notes": ["The undoped values hang on the gap, and the coefficient above all on the assumption that electrons and holes have the same relaxation time.", "Each mass is that of one parabolic band with as many holes and the same conductivity or Seebeck coefficient. Those are of the holes alone, and count the undoped crystal's own among them.", "The values without an axis are for grains of all orientations side by side.", "While one sign of carrier conducts, the coefficient depends on how the relaxation time changes with energy, and not on its length. The second set of values has scattering in proportion to the density of states, which in doped crystals missed measurements by more, nearly always falling short, and sometimes had the wrong sign.", "Doping only moves the Fermi level in the static crystal's bands, which is crude at 10²¹ per cm³. Phonon drag and polarons are left out, and whether the crystal can be so doped or so heated isn't calculated."], "caution": "Some of these results are doubtful; see the notes after them.", "structure": {"cell": {"a": 5.803, "c": 12.229}, "sites": [["Cd", "4d", 0, 0.5, 0.25], ["Sn", "2a", 0, 0, 0], ["Si", "2b", 0, 0, 0.5], ["As", "8i", 0.2289, 0.2289, 0.3814]], "relaxed_in": "r²SCAN+rVV10", "starting_structure": "a calculated one from the Alexandria database"}, "values": {"net_doping_per_cm3": [1e+18, 1e+19, 1e+20, 1e+21], "seebeck_coefficient_microvolt_per_K": {"300 K": [235, 205, 120, 52], "600 K": [-60, 253, 213, 94], "900 K": [-86, 39, 260, 126]}, "seebeck_coefficient_with_scattering_by_density_of_states_microvolt_per_K": {"300 K": [-119, -20, 40, 13], "600 K": [-86, -141, -27, 33], "900 K": [-51, -77, -115, 36]}, "seebeck_coefficient_by_axis_microvolt_per_K": {"a": {"300 K": [220, 192, 122, 55], "600 K": [-64, 247, 219, 98], "900 K": [-89, 36, 266, 130]}, "c": {"300 K": [306, 248, 116, 40], "600 K": [-45, 273, 196, 78], "900 K": [-74, 50, 242, 112]}}, "conductivity_over_relaxation_time_1e18_per_ohm_m_s": {"300 K": [0.12, 0.75, 5.9, 49], "600 K": [0.59, 0.76, 5.6, 47], "900 K": [1.9, 1.7, 5.3, 44]}, "conductivity_over_relaxation_time_by_axis_1e18_per_ohm_m_s": {"a": {"300 K": [0.15, 0.86, 6.3, 59], "600 K": [0.7, 0.87, 6.2, 56], "900 K": [2.2, 2.0, 6.1, 53]}, "c": {"300 K": [0.066, 0.53, 5.0, 30], "600 K": [0.39, 0.56, 4.4, 28], "900 K": [1.3, 1.2, 3.8, 27]}}, "undoped_seebeck_coefficient_microvolt_per_K": {"300 K": -130, "600 K": -106, "900 K": -98}, "undoped_seebeck_coefficient_with_scattering_by_density_of_states_microvolt_per_K": {"300 K": -137, "600 K": -71, "900 K": -48}, "undoped_seebeck_coefficient_by_axis_microvolt_per_K": {"a": {"300 K": -129, "600 K": -108, "900 K": -101}, "c": {"300 K": -133, "600 K": -100, "900 K": -86}}, "undoped_conductivity_over_relaxation_time_1e18_per_ohm_m_s": {"300 K": 0.11, "600 K": 0.67, "900 K": 1.9}, "undoped_conductivity_over_relaxation_time_by_axis_1e18_per_ohm_m_s": {"a": {"300 K": 0.14, "600 K": 0.79, "900 K": 2.3}, "c": {"300 K": 0.059, "600 K": 0.43, "900 K": 1.3}}, "undoped_carriers_of_each_sign_per_cm3": {"300 K": 1.3e+17, "600 K": 1.6e+18, "900 K": 7.5e+18}, "fermi_level_below_the_valence_band_top_eV": {"300 K": [-0.01, 0.05, 0.15, 0.35], "600 K": [-0.11, -0.02, 0.12, 0.33], "900 K": [-0.15, -0.11, 0.05, 0.31]}, "conductivity_mass_in_electron_masses": {"300 K": [0.26, 0.38, 0.48, 0.57], "600 K": [0.44, 0.46, 0.5, 0.6], "900 K": [0.52, 0.53, 0.55, 0.64]}, "seebeck_mass_in_electron_masses": {"300 K": [0.26, 0.47, 0.97, 1.8], "600 K": [0.83, 0.89, 1.2, 1.7], "900 K": [1.2, 1.2, 1.3, 1.6]}, "highest_power_factor_over_relaxation_time_1e10_W_per_m_K2_s": {"300 K": 14, "600 K": 42, "900 K": 71}, "doping_at_that_power_factor_per_cm3": {"300 K": 6e+20, "600 K": 7e+20, "900 K": 8e+20}, "seebeck_coefficient_at_that_power_factor_microvolt_per_K": {"300 K": 66, "600 K": 109, "900 K": 138}, "with_a_coefficient_of_at_least_100_microvolt_per_K": {"highest_power_factor_over_relaxation_time_1e10_W_per_m_K2_s": {"300 K": 9.6}, "doping_at_that_power_factor_per_cm3": {"300 K": 2e+20}, "seebeck_coefficient_at_that_power_factor_microvolt_per_K": {"300 K": 100}}, "gap_of_these_bands_eV": 0.06}, "ground_state": {"method": "r²SCAN+rVV10", "program": "dft", "energy_above_hull_meV_per_atom": 48, "magnetic_order": "none"}, "notes_on_the_results": {"notes": ["Those differ slightly, which adds to the error of any difference between the runs, and can by itself fail a check.", "HSE06's levels were calculated at every k-point. A rough fit to them, from r²SCAN's bands, served only to choose the first of those k-points.", "The bands have a gap of 0.06 eV, against next to no gap or overlap in r²SCAN with spin–orbit coupling. A narrow gap or an overlap can change much with the method, and these results with it. HSE06 was made self-consistent on a thin k-mesh, which can widen a narrow gap by about 0.05 eV.", "Within 0.3 eV of their top, the valence bands have maxima at Γ (one valley), at Γ (one valley, 0.18 eV lower) and at the zone-boundary point k = (0.5, 0.5, 0) (one valley, 0.25 eV lower). Here k is in the reciprocal axes of the conventional cell. Valleys with a barrier of under 15 meV between them count as one. Where two bands cross, the interpolation can make the crossing look like a valley.", "The sums count the calculated bands' states within 1.2 eV of the band edges, with BoltzTraP2's limit on the Fermi function's argument (fd._FD_XMAX) set to 60. For the second set, our script finds the mean squared velocity at each energy in bins of 0.005 meV, on up to eight randomly shifted k-meshes.", "BoltzTraP2 interpolated the bands from 159 k-points that symmetry leaves distinct, and misses further points near the edges by about 1 meV. As a check, the sums were repeated with those further points in the interpolation, and on a coarser mesh of the interpolated bands, each time with other random shifts. That changes the given tables of Seebeck coefficients and conductivities by 5% or less, with a coefficient's size taken as at least 86 μV/K and at most 500.", "If the real crystal has a gap, even HSE06 may leave it too narrow or closed, since the structure was relaxed without one, which can move the bonds that set it.", "The undoped crystal's own electrons and holes change the coefficient by 10 μV/K or more up to 10¹⁸ per cm³ at 300 K, up to 10¹⁹ at 600 K and up to 10²⁰ at 900 K, and the second set's often at heavier doping and lower temperature too. Those values, of which some even have their sign reversed, hang on the gap, and on giving electrons and holes the same relaxation time.", "The highest power factor is sought among the dopings of 10¹⁷ to 10²¹ per cm³ that give the coefficient the carriers' own sign, and leave the Fermi level within 0.5 eV of the gap. At 300 K its coefficient is under 100 μV/K in size, so the carriers' own conduction of heat would leave a poor thermoelectric.", "The remaining notes are on the crystal's structure and ground state.", "Another structure of this formula, one from OQMD in space group I-4, lies 46 meV per atom below the crystal.", "The ground state's bands, in r²SCAN+rVV10, touch or overlap only slightly, and that functional can close a real gap."]}, "run_times": {"this_property": ["r²SCAN single point, 2 runs (8 atoms): 7 s (75 k-points) and 21 s (432 k-points) on 4 vCPUs.", "r²SCAN single point with band energies, 3 runs (8 atoms, 245 k-points): from 11 s (bands at 3 k-points) to 23 s (bands at 105 k-points) on 4 vCPUs, summing to 47 s.", "r²SCAN single point with band energies (8 atoms, 245 k-points, bands at 336 k-points): 32 s on 16 vCPUs (AMD EPYC).", "r²SCAN+SOC single point with band energies, 7 runs (8 atoms, 245 k-points): from 10 s (bands at 5 k-points) to 49 s (bands at 96 k-points) on 16 vCPUs (AMD EPYC), summing to 3.0 min.", "Gaussian-process model of a hybrid's correction to the bands, 5 runs: 1 to 2 s each on 4 vCPUs (Intel Xeon), summing to 7 s.", "HSE06+SOC single point with band energies, 4 runs (8 atoms, 16 k-points, light settings): from 80 s to 2.4 min (both of those: bands at 15 k-points) on 16 vCPUs (AMD EPYC), summing to 7.2 min.", "HSE06+SOC single point with band energies, 3 runs (8 atoms, 16 k-points, light settings): from 7.8 min (bands at 10 k-points) to 60 min (bands at 103 k-points) on 16 vCPUs (Intel Xeon), summing to 2.0 h.", "BoltzTraP2, band interpolation and Boltzmann transport, 3 runs (8 atoms, 10 bands): from 30 s to 68 s (both of those: 159 irreducible k-points) on 4 vCPUs (AMD EPYC), summing to 2.2 min.", "BoltzTraP2, band interpolation and search for valleys (8 atoms, 10 bands, 159 irreducible k-points): 14 s on 4 vCPUs (AMD EPYC).", "Together these used 35 vCPU-hours."]}}